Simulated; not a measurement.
{"formula": "Cs2Cu2MgBr6", "space_group": "C2/m", "property": "orbital make-up of the electronic states", "method": {"name": "r²SCAN+rVV10, with Löwdin's projections of the states", "program": "our DFT code", "known_error": "In our tests on 61 crystals, our DFT code and VASP agreed within 0.05 eV on a centre and 1 point on a share nine times in ten, but another choice of orbitals often changes a share by 10 to 60% of itself, and typically moves a centre by 0.1 eV, or by 0.3 for an early metal's d and 0.7 for a metal's p."}, "notes": ["Our DFT code projects the states on free atoms' orbitals, made orthogonal by Löwdin's method, and our own script averages over energy, so counts and shares are approximate.", "A shell's centre is the mean energy of the middle 80% of its filled states, over all its element's atoms, and its marks are the means around their 10% and 90% points. Its count includes its share of the bonds, so a formally empty shell has one too.", "Energies are from the valence-band top, and states are counted down to −12 eV, or −17 for Cs 5p and Br 4p. A shell may have gaps between its marks, so its centre is a mean and needn't be a level. Weight in a distant band can pull a mark far out, and the centre too.", "The shares of the highest filled and the lowest empty state are means over any states that are degenerate with them. Those within 0.3 eV can differ, since a flatter band nearby can outweigh that state.", "The empty d shell of Cs isn't projected on, so the other atoms' shares take in part of that weight.", "These states are calculated without spin–orbit coupling, which would split Br 4p and Cs 5p.", "The remaining notes are on the crystal's structure and ground state.", "r²SCAN binds monovalent Cu in halides too weakly against divalent Cu and the metal, by 0.3 to 0.5 eV for each Cu atom in our tests against measurement. So it makes the real CuCl, CuBr and CuI unstable, and halides with less Cu too stable.", "r²SCAN+rVV10 puts Cu's and Ag's filled d levels too high, so such a compound's gap is typically 1 to 2 eV too narrow, and can close."], "caution": "Some of these results are doubtful; see the notes after them.", "structure": {"cell": {"a": 13.339, "b": 7.693, "c": 7.796, "beta": 124.33}, "sites": [["Cs", "4i", 0.2449, 0, 0.7353], ["Cu", "4i", 0.432, 0, 0.2942], ["Mg", "2a", 0, 0, 0], ["Br", "4i", 0.2422, 0, 0.2505], ["Br", "8j", 0.0081, 0.2367, 0.2574]], "relaxed_in": "r²SCAN+rVV10", "starting_structure": "a calculated one from the Alexandria database"}, "values": {"filled_shells": {"Cs 5p": {"electrons_per_atom": 6.0, "centre_eV": -7.97, "lower_mark_eV": -8.0, "upper_mark_eV": -7.9}, "Cu 3d": {"electrons_per_atom": 9.8, "centre_eV": -0.95, "lower_mark_eV": -2.9, "upper_mark_eV": -0.2}, "Br 4p": {"electrons_per_atom": 5.7, "centre_eV": -2.95, "lower_mark_eV": -4.6, "upper_mark_eV": -1.2}}, "shares_within_0.3_eV_of_the_valence_band_top_percent": {"Cu 3d": 69, "Br 4p": 29, "the rest": 2}, "shares_within_0.3_eV_of_the_conduction_band_bottom_percent": {"Br 4p": 6, "Cu 3d": 5, "the rest": 89}, "shares_of_the_highest_filled_state_percent": {"Cu 3d": 65, "Br 4p": 33, "the rest": 2}, "shares_of_the_lowest_empty_state_percent": {"Cu 3d": 5, "Br 4p": 3, "the rest": 92}}, "ground_state": {"method": "r²SCAN+rVV10", "program": "our DFT code", "energy_above_hull_meV_per_atom": 48, "magnetic_order": "none"}, "notes_on_the_results": {"notes": ["The highest energy at which Cs 5p holds most of the states is −7.86 eV, and the next band begins 1.85 eV above that.", "The rest of the states lies in shells that aren't named, such as most elements' outer s, or in no orbital, as between the atoms. At the conduction-band bottom it is so large that the named shells are a poor description. Most metals' empty p shells aren't projected on, so their neighbours' counts and shares take in part of that weight.", "The remaining notes are on the crystal's structure and ground state.", "The crystal's relaxation moved far from the starting structure.", "The crystal's structure is within 0.1 Å of space group R-3m."]}, "run_times": {"this_property": ["Our DFT code, r²SCAN+rVV10 single point with density of states (11 atoms, 100 k-points, 900-point k-mesh for the density of states): 56 s on 16 vCPUs (Intel Xeon)."]}}